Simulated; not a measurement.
{"formula": "ZnSe2O5", "space_group": "Pbcn", "property": "point defect", "of": {"defect": "N on O's site", "site": ["O", "4c", 0, 0.4309, 0.25]}, "method": {"name": "HSE06 supercell at one k-point, with the atoms held where r²SCAN left them after a search in PBEsol, and corrected for its size", "program": "VASP 6.6.1, with our DFT code for the band gap and the permittivities, and pydefect 0.10.1 for the correction"}, "notes": ["Only the nearest neighbours are listed, so longer bonds may be left out.", "The remaining notes are on the crystal's structure and ground state.", "The gap in r²SCAN is typically 20 to 30% too narrow, by our tests."], "caution": "Some of these results are doubtful; see the notes after them.", "values": {"host_band_gap_eV": 4.41, "stable_charges": null, "transition_levels": [{"charges": "+3/+2", "above_valence_band_eV": 0.74, "below_conduction_band_eV": 3.67}, {"charges": "+2/0", "above_valence_band_eV": null, "below_conduction_band_eV": null}, {"charges": "0/-1", "above_valence_band_eV": 1.29, "below_conduction_band_eV": 3.12}]}, "structure": {"cell": {"a": 6.801, "b": 10.436, "c": 6.055}, "sites": [["Zn", "4c", 0, 0.0597, 0.25], ["Se", "8d", 0.1319, 0.3453, 0.0296], ["O", "4c", 0, 0.4309, 0.25], ["O", "8d", 0.1579, 0.0668, 0.5448], ["O", "8d", 0.1951, 0.2097, 0.1569]], "relaxed_in": "r²SCAN", "starting_structure": "a calculated one from the Materials Project"}, "ground_state": {"method": "r²SCAN", "program": "our DFT code", "energy_above_hull_meV_per_atom": 0, "magnetic_order": "none"}, "notes_on_the_results": {"notes": ["Charges from +3 to −1 were calculated, in a supercell of 128 atoms whose images lie 12.5 Å apart. There, at one mean-value k-point, away from Γ, VASP relaxed 19 defect structures with PBEsol, and then, with r²SCAN, the best at each charge that the defect held. A relaxation stops, often at its first step in the second functional, once it is predicted to gain under 4 meV more in the first or 8 meV in the second, and that gain is counted. One that runs out of steps may have up to 50 meV left. The size correction (after Kumagai and Oba) uses a static permittivity of 9.5 to 15.0 by axis. Of three sites it is on the one that is lowest at a charge of −1, by 0.20 and 0.32 eV in PBEsol. Its other charges were started only there, and on another site its levels may differ.", "VASP then ran HSE06 on five of the defect's structures and on the perfect cell, with the atoms held. Those are the states that were stable in r²SCAN or might become so, and the hybrid hasn't tested any other charge. The valence-band top is the perfect cell's highest level, moved by r²SCAN's step from its k-point to the true top, and the gap of 4.4 eV is HSE06's by our DFT code.", "The study in r²SCAN has these doubts. The closed shell at a charge of +1 came out unstable beside a stable open one, from whose structure it wasn't started. So a lower form or spin of it may have been missed, and its energy and levels aren't settled. The hybrid ran only on its structures, so a level beside a charge of +1 isn't settled here either.", "As the Fermi level rises through the gap, the defect's charge seems to go from +3 to +2, then 0, then −1. (+3/+2) lies 0.74 eV above the valence-band top and 3.67 eV below the conduction-band bottom. (+2/0) isn't settled, and came out 0.85 eV above the valence-band top and 3.56 eV below the conduction-band bottom. It takes more than one electron at once (negative U), and there the charge +1 lies 0.65 eV higher. (0/−1) lies 1.29 eV above the valence-band top and 3.12 eV below the conduction-band bottom.", "Counting from the valence-band top, the study from r²SCAN's energies, in the same gap, has (+3/0) at 0.80 eV; (0/−1) at 1.30 eV. Not all of that study's levels are settled.", "At a charge of −1, it has 2 Se at 1.78 Å, where O had 2 Se at 1.84 Å. At a charge of 0, with one unpaired electron and 65% of the atoms' spin on one N, it has 2 Se at 1.82 Å, where O had 2 Se at 1.84 Å. At a charge of +2, with one unpaired electron and 89% of the atoms' spin on one N and one O, it has 1 O at 1.29 Å and 1 Se at 1.95 Å, where O had 2 Se at 1.84 Å (of which 1 Se is now 3.50 Å away), and lies 1.5 Å off the site, and one Se atom has moved 1.0 Å away from the defect's site. At a charge of +3, it has 1 O at 1.18 Å, where O had 2 Se at 1.84 Å (of which 2 Se are now 2.10 to 3.46 Å away), and lies 1.5 Å off the site, and one Se atom has moved 1.3 Å away from the defect's site.", "At a charge of +3, HSE06 leaves a force of 1.0 eV/Å, net of any in the perfect cell, on an atom, so that state might gain up to some tenths of an eV by relaxing.", "HSE06 often makes so wide a gap too narrow, by a few tenths of an eV or, in the widest, by over 2 eV, so levels may lie further from one edge or both than is given, and one just inside the true gap may be missed."], "on_the_method": {"known_error": "Only two deep acceptors' levels were checked, which were 0.06 and 0.13 eV deeper than measured."}}, "run_times": {"this_property": ["Our DFT code, r²SCAN single point (32 atoms, 24 k-points): 18 s on 4 vCPUs (AMD EPYC).", "Our DFT code, HSE06 single point with band energies (32 atoms, 18 k-points, bands at 1 k-point): 2.3 min on 16 vCPUs (AMD EPYC).", "Our DFT code, r²SCAN single point with band energies (32 atoms, 75 k-points, bands at 4 k-points): 12 s on 16 vCPUs (AMD EPYC).", "Our DFT code, r²SCAN DFPT Γ-point phonons, permittivity and Born charges with their ground state (32 atoms, 24 k-points, further k-points of its own for the field's response): 1.7 min on 16 vCPUs (AMD EPYC).", "pydefect, finite-size charge corrections, 24 runs: 2 to 4 s each on 4 vCPUs, summing to 63 s.", "Its runs, timed or not, include those on the perfect crystal, and the semilocal search for the defect's structures."]}}